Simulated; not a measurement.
{"formula": "Li4Pt2AlGe", "space_group": "P-4m2", "property": "relaxed structure and formation energy", "method": {"name": "r²SCAN", "program": "our DFT code", "known_error": "On alloys and other crystals with few anions or none in our tests, it missed measured formation enthalpies by 0.05 eV per atom and volumes by 1.5% on average. Its competing phases and elements may have used any of our builds. Put on one zero, their energies agreed within 0.13 meV per atom in nine of ten, but about one magnetic run in fifty ended in another state."}, "notes": ["A learned potential took the relaxation's first steps, and DFT finished it. No distortion of lower symmetry was looked for, except any that an order of spins or orbitals brings, so the crystal may be unstable against one.", "The values with spin–orbit coupling rest on a further run, with no atom moved. All the others leave it out. In our tests on six compounds, our DFT code and VASP differed by 0.01 eV per atom on average in the coupling's effect on the formation energy.", "The hull is built from a list of measured and predicted phases of these elements, in the same method. Most of those were relaxed by a learned potential and then loosely by DFT, which in a few left the potential's cell as it was.", "In our tests the cohesive energies of 22 transition metals missed by 0.4 eV per atom on average, and a compound carries its elements' errors in proportion.", "The states at the Fermi level are averaged over about 0.1 eV.", "A label such as Li1 counts that element's sites, in the structure's order.", "The formation energy is relative to bcc Li, fcc Pt, fcc Al and diamond Ge.", "Our list of phases has no other structure of this formula, so none was compared."], "structure": {"cell": {"a": 4.246, "c": 6.006}, "sites": [["Li", "1a", 0, 0, 0], ["Li", "1c", 0.5, 0.5, 0.5], ["Li", "2g", 0, 0.5, 0.255], ["Pt", "2g", 0, 0.5, 0.7499], ["Al", "1b", 0.5, 0.5, 0], ["Ge", "1d", 0, 0, 0.5]], "relaxed_in": "r²SCAN", "before_relaxation": {"source": "a calculated one from the Open Quantum Materials Database", "space_group": "P-4m2", "cell": {"a": 4.266, "c": 6.029}, "sites": [["Li", "1a", 0, 0, 0], ["Li", "1c", 0.5, 0.5, 0.5], ["Li", "2g", 0, 0.5, 0.2509], ["Pt", "2g", 0, 0.5, 0.7508], ["Al", "1b", 0.5, 0.5, 0], ["Ge", "1d", 0, 0, 0.5]]}}, "values": {"formation_energy_eV_per_atom": -0.695, "energy_above_hull_meV_per_atom": 14, "cohesive_energy_eV_per_atom": 3.84, "band_gap_eV": 0.0, "states_at_fermi_level_per_eV_per_atom": 0.31, "unenhanced_sommerfeld_coefficient_mJ_per_K2_per_mol_of_atoms": 0.74, "density_g_per_cm3": 7.94, "volume_Å3_per_atom": 13.53, "magnetic_order": "none", "formation_energy_with_spin_orbit_eV_per_atom": -0.684, "band_gap_with_spin_orbit_eV": 0.0, "states_at_fermi_level_with_spin_orbit_per_eV_per_atom": 0.32, "dimensions_of_bonding": 3, "is_polar": false, "nearest_neighbours_Å": {"Li–Ge": 2.58, "Li–Li": 2.58, "Li–Pt": 2.6, "Pt–Al": 2.6}, "neighbours": {"Li1": "4 Pt at 2.60 Å, 4 Li at 2.62 Å, 4 Al at 3.00 Å and 2 Ge at 3.00 Å", "Li2": "4 Li at 2.58 Å, 4 Pt at 2.60 Å, 4 Ge at 3.00 Å and 2 Al at 3.00 Å", "Li3": "4 Li (2 at 2.58 and 2 at 2.62 Å), 2 Ge at 2.58 Å, 2 Al at 2.62 Å and 6 Pt (1 at 2.97, 4 at 3.00 and 1 at 3.03 Å)", "Pt": "10 Li (4 at 2.60 and 6 at 2.97 to 3.03 Å), 2 Ge at 2.60 Å and 2 Al at 2.60 Å", "Al": "4 Pt at 2.60 Å and 10 Li (4 at 2.62 and 6 at 3.00 Å)", "Ge": "10 Li (4 at 2.58 and 6 at 3.00 Å) and 4 Pt at 2.60 Å"}, "lowest_mixture_of_other_formulas": [{"formula": "Li3Pt3Al2", "space_group": "P-62m", "share_of_atoms": 0.5, "formation_energy_eV_per_atom": -0.9, "structure_is_by_analogy": true}, {"formula": "Li3Ge", "space_group": "R-3m", "share_of_atoms": 0.25, "formation_energy_eV_per_atom": -0.378, "structure_is_from": "our own calculations"}, {"formula": "Li2PtGe", "space_group": "F-43m", "share_of_atoms": 0.25, "formation_energy_eV_per_atom": -0.66, "structure_is_by_analogy": true}], "energy_above_that_mixture_meV_per_atom": 14}, "notes_on_the_results": {"notes": ["The relaxed crystal is itself among the listed phases, one from OQMD.", "No moments survive from a start with parallel spins."]}, "run_times": {"relaxation_and_ground_state": ["The learned potential PET-MAD, first guess at the structure, which DFT may not use (8 atoms): 12 s on 4 vCPUs (AMD EPYC).", "Our DFT code, r²SCAN single point, 4 runs (8 atoms): from 6 s (96 k-points, spin-polarised) to 23 s (768 k-points) on 4 vCPUs (Intel Xeon), summing to 43 s.", "Our DFT code, r²SCAN relaxation (8 atoms, 384 k-points, 5 steps): 25 s on 4 vCPUs (Intel Xeon).", "Our DFT code, r²SCAN single point with band energies (8 atoms, 392 k-points, bands at 207 k-points): 31 s on 4 vCPUs (Intel Xeon).", "Our DFT code, r²SCAN single point with density of states (8 atoms, 245 k-points, 1,960-point k-mesh for the density of states): 25 s on 4 vCPUs (Intel Xeon).", "Our DFT code, r²SCAN+SOC single point with density of states (8 atoms, 245 k-points, 1,960-point k-mesh for the density of states): 22 s on 16 vCPUs (Intel Xeon).", "Together these used 15 vCPU-minutes."]}}